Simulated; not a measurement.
{"formula": "WO3", "space_group": "Pm-3m", "property": "barrier to an ion's migration", "of": {"ion": "O", "charge": -2, "mechanism": "vacancy", "path": "the easiest"}, "method": {"name": "a search for hops in the learned potential PET-MAD, which gave no path to be calculated in r²SCAN", "program": "UPET 0.3.1 and ASE 3.30", "known_error": "For doubly charged ions in crystals without moments we have compared only four barriers with measurements, which plain r²SCAN missed by 0.1 to 0.3 eV, three of them too low."}, "notes": ["Within one search, any second potential only recalculates the energies, with no atom moved, and its figures aren't given here.", "The values leave out spin–orbit coupling.", "The remaining notes are on the crystal's structure and ground state.", "With spin–orbit coupling a gap in r²SCAN is usually too narrow, so it needn't be nearer the real one than the gap without."], "caution": "The crystal's structure or ground state is in some doubt; see the notes after the results.", "values": {"barrier_eV": null}, "structure": {"cell": {"a": 3.796}, "sites": [["W", "1a", 0, 0, 0], ["O", "3d", 0.5, 0, 0]], "relaxed_in": "r²SCAN", "starting_structure": "a calculated one from the Materials Project"}, "ground_state": {"method": "r²SCAN", "program": "dft", "energy_above_hull_meV_per_atom": 45, "magnetic_order": "none"}, "notes_on_the_results": {"notes": ["No barrier is given, since the perfect crystal is unstable in the learned potential PET-MAD: relaxed from small random shifts, its atoms end up to 0.3 Å from their sites, and its energy falls by 38 meV per atom, which is too far for the search to follow hops between those sites. That rests on structures that the potential relaxed and DFT didn't.", "The remaining notes are on the crystal's structure and ground state.", "The crystal lies 45 meV per atom above another structure of this formula, a measured one (COD 2106293) in space group P-1.", "At its size, the gap in r²SCAN is typically 20 to 40% too narrow, by our tests, and can be under half the real one."]}, "run_times": {"this_property": ["The learned potential PET-MAD, relaxations and nudged elastic bands for a vacancy's hops, unfinished (63 atoms): 35 s on 16 vCPUs (AMD EPYC)."]}}